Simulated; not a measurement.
{"material": "amorphous Al₆₃Ta₃₇ oxide", "family": "optical oxide films and glasses", "design": {"base": "Al", "second": "Ta", "second_percent": 37, "third": null, "third_percent": 0, "fourth": null, "fourth_percent": 0}, "nominal_atomic_percent": {"Al": 21.95, "O": 65.16, "Ta": 12.89}, "method": "One cell of this glass, which learned potentials quenched from the melt and DFT then relaxed. One cell's values scatter about the glass's. Springs kept the hot anions from pairing. So fast a quench leaves more disorder than a real glass has, and the composition may really crystallise or unmix. VASP then calculated the cells in r²SCAN+rVV10 at one k-point, without spin. A cell counts as relaxed if no force is over 0.15 eV/Å. A learned potential proposes how the ions follow a strain or a field, and directions in which it slides are pinned. That can leave one cell's modulus a fifth too high. The moduli are Voigt's averages, an upper bound. Neighbours are counted within 1.32 times the cation's usual distance to its three nearest anions, and their means are over the cations. The mean bond length averages each kind of bond's median. The formation energy is from the elements' crystals and molecules, whose runs had their own cutoff and k-meshes, with no correction. The electrons' responses are plain r²SCAN's. The spectrum is of independent electrons on a finer mesh, with the empty bands raised by HSE06's shift. Tauc's line is fitted where α is 30,000 to 200,000 per cm, and no gap is given where it ends well below the cells' lowest transitions. The index is at 633 nm, from ε∞ in a finite field, with that spectrum's dispersion.", "check_against_measurements": {"summary": "Against measurements on dense films and bulk glasses of oxides and oxynitrides, this method's mean error, and its root-mean-square error in a change, were: density 1% low and 5% (45 cases); Young's modulus 18% low and 21% (29 cases); index 1% high and 3% (34 cases); dielectric constant κ 3% low and 37% (76 cases); Tauc gap 13% low and 23% (31 cases, and 1 with no value). Over amorphous materials of all sorts, they were 1% high and 2% for 50 bond lengths, and 1% high and 13% for 53 coordination numbers. No formation energy or thermal conductivity was compared.", "properties": {"density": {"bar": "met", "least_change_taken_as_resolved": "12%"}, "Young's modulus": {"bar": "missed, with an error in a change of 21% (23% among films), against a bar of 11% and 64% for predicting no change", "least_change_taken_as_resolved": "26%"}, "refractive index": {"bar": "missed, with an error in a change of 4.1% among films, against a bar of 3.5% and 19% for predicting no change", "least_change_taken_as_resolved": "7%"}, "dielectric constant κ": {"bar": "missed, with an error in a change of 37% (45% among films), against a bar of 15% and 90% for predicting no change", "least_change_taken_as_resolved": "57%"}, "Tauc gap": {"bar": "missed, with an error in a change of 23%, against a bar of 9% and 39% for predicting no change", "least_change_taken_as_resolved": "26%"}, "mean bond length": {"bar": "missed, with an error in a change of 2.7% among films, against a bar of 2% and 22% for predicting no change", "least_change_taken_as_resolved": "4%"}, "mean coordination number": {"bar": "missed, with an error in a change of 13% (15% among films), against a bar of 10% and 69% for predicting no change", "least_change_taken_as_resolved": "17%"}}}, "atoms_in_the_cell": {"Al": 23, "O": 67, "Ta": 13}, "density_g_per_cm3": 5.195, "youngs_modulus_gpa": 122.116, "mean_coordination": 4.917, "mean_bond_length_angstrom": 1.882, "formation_energy_ev_per_atom": -3.122, "static_dielectric_constant": 9.65, "refractive_index": 1.825, "tauc_gap_ev": 5.086, "bulk_modulus_gpa": 98.9, "shear_modulus_gpa": 47.178, "electronic_dielectric_constant": 3.241, "hse06_gap_between_levels_at_gamma_ev": 4.688, "failures": [], "structure_from_the_learned_potential": {"cubic_cell_side_angstrom": 10.911, "positions_angstrom": {"Al": [[1.819, 3.858, 9.586], [6.979, 10.519, 6.721], [8.301, 2.072, 3.429], [1.207, 1.485, 0.074], [10.072, 0.454, 5.759], [8.138, 1.821, 7.733], [9.565, 6.183, 5.31], [10.871, 3.241, 6.792], [1.234, 5.101, 3.624], [6.346, 10.85, 9.485], [3.651, 1.659, 8.617], [9.244, 6.585, 2.699], [8.558, 8.552, 5.677], [0.551, 7.955, 6.961], [2.877, 6.026, 0.784], [6.236, 5.694, 1.509], [4.191, 10.107, 6.779], [10.532, 5.443, 8.041], [4.346, 1.497, 0.607], [3.747, 3.959, 2.488], [5.772, 8.188, 7.71], [6.177, 2.239, 5.093], [5.353, 7.612, 10.778]], "O": [[5.848, 7.322, 9.168], [3.57, 3.631, 8.957], [0.36, 3.624, 3.174], [3.003, 10.698, 5.553], [2.929, 3.386, 3.935], [1.699, 0.818, 3.812], [0.922, 6.607, 8.063], [5.545, 10.342, 5.525], [3.586, 5.695, 7.014], [2.048, 1.82, 9.363], [7.425, 3.337, 4.303], [2.441, 5.215, 2.248], [2.141, 5.726, 4.972], [9.58, 2.026, 6.743], [5.574, 10.002, 8.074], [2.185, 7.642, 0.805], [7.549, 5.762, 2.845], [7.731, 0.277, 8.434], [7.026, 0.979, 3.901], [1.319, 2.611, 5.962], [9.879, 5.298, 1.469], [7.851, 5.675, 5.61], [2.745, 0.565, 0.645], [3.788, 3.058, 1.022], [3.624, 10.155, 2.897], [5.15, 6.432, 4.85], [10.523, 7.43, 10.438], [8.083, 3.044, 8.984], [4.203, 8.278, 6.804], [0.644, 8.955, 8.366], [8.769, 7.601, 4.245], [8.641, 10.324, 5.912], [9.016, 5.712, 8.857], [4.654, 1.592, 4.366], [1.872, 9.503, 10.251], [5.005, 1.191, 9.825], [3.079, 8.044, 3.83], [0.077, 0.523, 9.968], [9.776, 1.293, 4.13], [0.399, 0.223, 7.038], [9.126, 7.959, 1.629], [4.603, 6.163, 0.604], [6.652, 7.452, 1.032], [3.851, 2.256, 6.895], [5.33, 4.697, 2.74], [5.425, 0.76, 1.751], [0.069, 10.039, 4.614], [4.426, 9.04, 0.339], [10.274, 4.875, 6.37], [1.755, 8.354, 5.802], [6.815, 1.556, 6.577], [8.804, 2.671, 1.886], [9.866, 7.565, 6.468], [10.601, 6.042, 3.844], [2.004, 5.611, 10.205], [5.434, 3.87, 5.617], [9.029, 10.506, 2.076], [0.27, 1.374, 1.592], [7.152, 8.545, 6.726], [6.998, 4.829, 0.155], [0.473, 3.914, 8.393], [6.065, 4.754, 8.119], [0.826, 3.278, 0.108], [3.135, 10.881, 8.089], [6.566, 9.379, 2.953], [1.148, 9.644, 2.361], [7.056, 9.915, 10.796]], "Ta": [[7.701, 9.091, 1.459], [6.564, 5.148, 4.426], [1.2, 10.793, 8.648], [2.81, 9.548, 1.075], [10.415, 3.565, 1.569], [10.642, 0.085, 2.81], [1.205, 7.58, 9.866], [4.469, 4.169, 7.321], [5.441, 10.842, 3.446], [2.729, 1.874, 4.992], [3.416, 7.0, 5.385], [7.51, 4.75, 9.318], [2.024, 9.66, 4.269]]}}, "structure_relaxed_by_dft": {"cubic_cell_side_angstrom": 10.894, "positions_angstrom": {"Al": [[1.82, 3.854, 9.563], [6.975, 10.51, 6.724], [8.297, 2.07, 3.439], [1.218, 1.486, 0.09], [10.05, 0.461, 5.769], [8.107, 1.848, 7.74], [9.55, 6.176, 5.285], [10.844, 3.236, 6.78], [1.23, 5.08, 3.616], [6.345, 10.835, 9.48], [3.65, 1.656, 8.595], [9.237, 6.573, 2.674], [8.54, 8.545, 5.646], [0.545, 7.954, 6.951], [2.866, 6.012, 0.777], [6.225, 5.685, 1.511], [4.186, 10.088, 6.778], [10.512, 5.444, 8.016], [4.35, 1.49, 0.612], [3.736, 3.949, 2.485], [5.784, 8.167, 7.705], [6.155, 2.243, 5.085], [5.355, 7.604, 10.767]], "O": [[5.887, 7.284, 9.162], [3.553, 3.605, 8.922], [0.347, 3.61, 3.165], [3.006, 10.677, 5.541], [2.914, 3.38, 3.927], [1.682, 0.804, 3.798], [0.928, 6.595, 8.028], [5.539, 10.338, 5.532], [3.554, 5.706, 7.03], [2.05, 1.797, 9.352], [7.413, 3.332, 4.305], [2.427, 5.203, 2.241], [2.131, 5.697, 4.969], [9.552, 2.027, 6.743], [5.576, 9.977, 8.073], [2.187, 7.632, 0.807], [7.549, 5.747, 2.834], [7.722, 0.285, 8.421], [7.02, 0.978, 3.906], [1.304, 2.598, 5.953], [9.87, 5.281, 1.453], [7.845, 5.67, 5.606], [2.752, 0.568, 0.661], [3.782, 3.052, 1.018], [3.614, 10.13, 2.903], [5.138, 6.431, 4.848], [10.499, 7.39, 10.412], [8.056, 3.082, 8.974], [4.214, 8.262, 6.804], [0.659, 8.937, 8.358], [8.755, 7.598, 4.211], [8.619, 10.316, 5.891], [8.992, 5.74, 8.8], [4.643, 1.591, 4.342], [1.857, 9.493, 10.249], [5.003, 1.187, 9.809], [3.056, 8.008, 3.811], [0.067, 0.541, 9.969], [9.774, 1.303, 4.147], [0.392, 0.216, 7.034], [9.134, 7.938, 1.584], [4.589, 6.161, 0.601], [6.627, 7.445, 1.069], [3.837, 2.233, 6.862], [5.317, 4.695, 2.738], [5.423, 0.738, 1.748], [0.069, 10.009, 4.623], [4.429, 9.038, 0.317], [10.263, 4.867, 6.343], [1.774, 8.343, 5.813], [6.788, 1.574, 6.581], [8.779, 2.653, 1.887], [9.854, 7.565, 6.433], [10.589, 6.03, 3.824], [2.013, 5.602, 10.171], [5.392, 3.866, 5.579], [9.003, 10.491, 2.112], [0.271, 1.374, 1.594], [7.153, 8.529, 6.715], [6.991, 4.841, 0.153], [0.468, 3.911, 8.377], [6.039, 4.735, 8.072], [0.858, 3.277, 0.113], [3.136, 10.857, 8.076], [6.566, 9.347, 2.967], [1.143, 9.618, 2.361], [7.058, 9.891, 10.774]], "Ta": [[7.707, 9.078, 1.461], [6.554, 5.145, 4.414], [1.199, 10.785, 8.656], [2.81, 9.523, 1.077], [10.395, 3.542, 1.55], [10.636, 0.089, 2.83], [1.2, 7.566, 9.84], [4.441, 4.165, 7.285], [5.443, 10.812, 3.452], [2.724, 1.861, 4.986], [3.399, 6.982, 5.393], [7.478, 4.802, 9.29], [2.022, 9.633, 4.267]]}}, "run_times": ["melt and quench on the learned potential PET-MAD-S 1.6 (with VASP's single points, to correct its pressure), 6 runs (98 to 103 atoms): 6,214 to 7,373 s each on 4 vCPUs (AMD EPYC).", "r²SCAN+rVV10 relaxation in VASP, 6 runs (98 to 103 atoms): 362 to 967 s each on 16 vCPUs (AMD EPYC, Intel Xeon).", "r²SCAN response to a field in VASP, 4 runs (98 to 103 atoms): 915 to 1,915 s each on 16 vCPUs (AMD EPYC, Intel Xeon).", "r²SCAN+rVV10 force constants in VASP, 4 runs (98 to 103 atoms): 480 to 838 s each on 16 vCPUs (AMD EPYC).", "r²SCAN+rVV10 elastic constants in VASP, 6 runs (98 to 103 atoms): 790 to 1,431 s each on 16 vCPUs (AMD EPYC, Intel Xeon).", "HSE06 levels in VASP, 4 runs (98 to 103 atoms): 125 to 247 s each on 16 vCPUs (AMD EPYC).", "r²SCAN optical spectrum in VASP, 4 runs (98 to 103 atoms): 457 to 801 s each on 16 vCPUs (AMD EPYC, Intel Xeon)."]}